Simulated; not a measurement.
{"formula": "FeNiAs", "space_group": "Pm", "property": "magnetic ground state among collinear orders", "method": {"name": "r²SCAN", "program": "dft", "known_error": "On metals of V to Ni other than oxides and halides in our tests, it told rightly whether a magnet has a net moment or is an antiferromagnet in 82 of 96, made strong magnets' net moments 14% too large on average, and gave moments to 13 of 22 that have no magnetic order. Its competing phases and elements may have used one too. Put on one zero, their energies agreed within 0.13 meV per atom in nine of ten, but about one magnetic run in fifty ended in another state."}, "notes": ["The moments are spins alone, and a site's is that within a sphere whose radius is about 0.4 of its atom's shortest bond.", "A label such as Fe2 counts that element's sites, in the structure's order.", "r²SCAN puts the magnetic metals Cr, Fe and Co too low in energy beside many of their compounds, so one that has been made can seem unstable, most of all where that element is among its competing phases.", "r²SCAN can give a metal moments that are too large, or that the real one lacks, and can choose the wrong order."], "caution": "Some of these results are doubtful; see the notes after them.", "structure": {"cell": {"a": 5.995, "b": 3.665, "c": 6.039, "beta": 119.29}, "sites": [["Fe", "1a", 0, 0, 0], ["Fe", "1a", 0.1788, 0, 0.6258], ["Fe", "1a", 0.58, 0, 0.4178], ["Ni", "1b", 0.3412, 0.5, 0.0178], ["Ni", "1b", 0.582, 0.5, 0.7607], ["Ni", "1b", 0.8406, 0.5, 0.2664], ["As", "1a", 0.5954, 0, 0.0171], ["As", "1b", 0.2541, 0.5, 0.347], ["As", "1b", 0.9206, 0.5, 0.6806]], "relaxed_in": "r²SCAN", "starting_structure": "a calculated one from the Open Quantum Materials Database"}, "values": {"magnetic_order": "antiferromagnetic", "kind_of_order_is_decided_in_this_method": true, "net_moment_μB_per_formula_unit": 0.0, "site_moments_μB": {"Fe2": [2.81, -2.81], "Fe1": [2.87, -2.87], "Fe3": [2.89, -2.89]}, "list_of_orders": [{"order": "the ground state's order (spins opposed in 1/3 of the Fe–Fe pairs at 3.12 Å, all at 3.74 Å and 2/3 at 4.28 Å)", "energy_meV_per_magnetic_atom": -54}, {"order": "spins opposed in 2/3 of the Fe–Fe pairs at 3.12 Å, none at 3.74 Å and none at 4.28 Å", "energy_meV_per_magnetic_atom": -34}, {"order": "spins opposed in 2/3 of the Fe–Fe pairs at 3.12 Å, none at 3.74 Å and 2/3 at 4.28 Å", "energy_meV_per_magnetic_atom": -33}, {"order": "spins opposed in none of the Fe–Fe pairs at 3.12 Å, all at 3.74 Å and none at 4.28 Å", "energy_meV_per_magnetic_atom": -32}, {"order": "parallel spins", "energy_meV_per_magnetic_atom": 0}]}, "ground_state": {"method": "r²SCAN", "program": "dft", "energy_above_hull_meV_per_atom": 73}, "notes_on_the_results": {"notes": ["By their coarse meshes of k-points, the list's energies can be several meV off.", "The crystal's relaxation began in space group P-62m with 9 atoms in the primitive cell, and didn't keep that symmetry.", "Spins are parallel out to 3.14 Å, and opposed in all of the Fe1–Fe3 pairs at 3.17 Å and in all of the Fe2–Fe3 pairs at 3.17 Å. The spins form (110) layers 1.5 Å apart, two up and two down. In the usual hexagonal axes of the undistorted crystal, they are (101) layers.", "This is the lowest state found from ten collinear starts. The list's distances and energies, per Fe, are from rougher runs with fewer k-points, on the structure relaxed from parallel spins. With the two compared states relaxed and with the full k-points, this state lies 73 meV per Fe below parallel spins. The list leaves out further states, from −21 up.", "By our own fit to the orders' energies, the couplings compete. So a non-collinear order, which this search leaves out, is likely to be lower."]}}